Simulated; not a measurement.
{"formula": "Cu2CdGeTe2Se2", "space_group": "Fmm2", "property": "Raman spectrum", "method": {"name": "harmonic modes at Γ, from force constants by displacements in r²SCAN+rVV10", "program": "The DFT code, with our own scripts for the modes and their symmetries", "known_error": "In our tests on 8 metals, half of 23 measured Raman lines were met within 2.1%, but three were 13 to 15% off."}, "notes": ["Only a few kinds of bond are examined in naming a mode's motion, so it may also stretch others.", "The lines' areas aren't calculated.", "The k-points can move a metal's low modes far: in our tests a denser mesh raised one by half in one metal, and made a large imaginary one real in another.", "The values leave out spin–orbit coupling.", "The remaining notes are on the crystal's structure and ground state.", "r²SCAN+rVV10 puts Cu's and Ag's filled d levels too high, so such a compound's gap is typically 0.6 to 1.1 eV too narrow, and can close."], "caution": "Some of these results are doubtful; see the notes after them.", "structure": {"cell": {"a": 8.407, "b": 8.452, "c": 11.439}, "sites": [["Cu", "8b", 0.25, 0.25, 0], ["Cd", "4a", 0, 0, 0.2255], ["Ge", "4a", 0, 0, 0.732], ["Te", "8c", 0, 0.2381, 0.8752], ["Se", "8d", 0.2285, 0, 0.6016]], "relaxed_in": "r²SCAN+rVV10", "starting_structure": "a calculated one from the Open Quantum Materials Database"}, "values": {"lines_allowed_by_symmetry": 21, "strongest_line_cm-1": null, "strongest_line_percent_of_area": null, "strongest_line_efficiency_1e-9_per_cm_per_sr": null, "total_efficiency_1e-9_per_cm_per_sr": null, "lines": [{"frequency_cm-1": 41, "symmetry": "B2", "kinetic_energy_and_motion": "Cu 30%, Cd 27%, Te 23%"}, {"frequency_cm-1": 41, "symmetry": "B1", "kinetic_energy_and_motion": "Cd 37%, Te 23%, Cu 19%"}, {"frequency_cm-1": 63, "symmetry": "A2", "kinetic_energy_and_motion": "Cu 67%, Te 26%"}, {"frequency_cm-1": 66, "symmetry": "A1", "kinetic_energy_and_motion": "Cd 50%, Te 25%, Ge 15%"}, {"frequency_cm-1": 78, "symmetry": "B2", "kinetic_energy_and_motion": "Te 51%, Cu 26%, Ge 16%"}, {"frequency_cm-1": 82, "symmetry": "B1", "kinetic_energy_and_motion": "Se 37%, Cu 32%, Ge 22%"}, {"frequency_cm-1": 138, "symmetry": "B2", "kinetic_energy_and_motion": "Cd 47%, Cu 29%, Te 23%"}, {"frequency_cm-1": 140, "symmetry": "A1", "kinetic_energy_and_motion": "Cu 68%, Te 19%"}, {"frequency_cm-1": 141, "symmetry": "B1", "kinetic_energy_and_motion": "Cu 45%, Cd 30%, Se 18%"}, {"frequency_cm-1": 150, "symmetry": "A1", "kinetic_energy_and_motion": "Te 63%, Se 19%"}, {"frequency_cm-1": 154, "symmetry": "A2", "kinetic_energy_and_motion": "Te 59%, Se 32%"}, {"frequency_cm-1": 165, "symmetry": "A1", "kinetic_energy_and_motion": "Se 55%, Te 40%"}, {"frequency_cm-1": 167, "symmetry": "B2", "kinetic_energy_and_motion": "Cu 54%, Te 38%"}, {"frequency_cm-1": 172, "symmetry": "B1", "kinetic_energy_and_motion": "Se 49%, Cu 33%"}, {"frequency_cm-1": 179, "symmetry": "A1", "kinetic_energy_and_motion": "Se 66%, Cd 23%"}, {"frequency_cm-1": 180, "symmetry": "B1", "kinetic_energy_and_motion": "Cu 53%, Te 33%"}, {"frequency_cm-1": 187, "symmetry": "B2", "kinetic_energy_and_motion": "Se 54%, Cu 44%; stretches Cu–Se"}, {"frequency_cm-1": 187, "symmetry": "A2", "kinetic_energy_and_motion": "Se 61%, Cu 24%; stretches Cu–Se"}, {"frequency_cm-1": 225, "symmetry": "B2", "kinetic_energy_and_motion": "Ge 71%, Te 29%"}, {"frequency_cm-1": 230, "symmetry": "B1", "kinetic_energy_and_motion": "Ge 55%, Se 45%; stretches Ge–Se"}, {"frequency_cm-1": 246, "symmetry": "A1", "kinetic_energy_and_motion": "Ge 66%, Se 24%; stretches Ge–Se"}], "optical_modes_by_where_symmetry_allows_them": {"Raman": "3A2", "Raman and infrared": "6A1 + 6B1 + 6B2"}}, "ground_state": {"method": "r²SCAN+rVV10", "program": "dft", "energy_above_hull_meV_per_atom": 30, "magnetic_order": "none"}, "notes_on_the_results": {"notes": ["In r²SCAN+rVV10 the crystal has no gap, so any laser would be in resonance.", "A separate calculation of its harmonic spectrum, by frozen waves, found no imaginary mode at its own wavevectors."]}, "run_times": {"this_property": ["r²SCAN+rVV10 finite-difference Γ-point phonons with their ground state (8 atoms, 432 k-points): 9.8 min on 16 vCPUs (Intel Xeon)."]}}